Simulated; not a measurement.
{"formula": "RuIr3", "space_group": "Pm-3m", "property": "relaxed structure and formation energy", "method": {"name": "r²SCAN", "program": "dft", "known_error": "On alloys and other crystals with few anions or none in our tests, it missed measured formation enthalpies by 0.05 eV per atom and volumes by 1.5% on average. Its competing phases and elements may have used any of our builds. Put on one zero, their energies agreed within 0.13 meV per atom in nine of ten, but about one magnetic run in fifty ended in another state."}, "notes": ["A learned potential took the relaxation's first steps, and DFT finished it. No distortion of lower symmetry was looked for, except any that an order of spins or orbitals brings, so the crystal may be unstable against one.", "The values with spin–orbit coupling rest on a further run, with no atom moved. All the others leave it out.", "The hull is built from a list of measured and predicted phases of these elements, in the same method. Most of those were relaxed by a learned potential and then loosely by DFT, which in a few left the potential's cell as it was.", "In our tests the cohesive energies of 22 transition metals missed by 0.4 eV per atom on average, and a compound carries its elements' errors in proportion.", "The states at the Fermi level are averaged over about 0.1 eV.", "The formation energy is relative to hcp Ru and fcc Ir."], "caution": "Some of these results are doubtful; see the notes after them.", "structure": {"cell": {"a": 3.827}, "sites": [["Ru", "1a", 0, 0, 0], ["Ir", "3c", 0, 0.5, 0.5]], "relaxed_in": "r²SCAN", "before_relaxation": {"source": "a calculated one from the Alexandria database", "space_group": "Pm-3m", "cell": {"a": 3.858}, "sites": [["Ru", "1a", 0, 0, 0], ["Ir", "3c", 0, 0.5, 0.5]]}}, "values": {"formation_energy_eV_per_atom": -0.038, "energy_above_hull_meV_per_atom": 3, "cohesive_energy_eV_per_atom": 6.96, "band_gap_eV": 0.0, "states_at_fermi_level_per_eV_per_atom": 0.83, "unenhanced_sommerfeld_coefficient_mJ_per_K2_per_mol_of_atoms": 1.95, "density_g_per_cm3": 20.08, "volume_Å3_per_atom": 14.01, "magnetic_order": "none", "formation_energy_with_spin_orbit_eV_per_atom": -0.043, "band_gap_with_spin_orbit_eV": 0.0, "states_at_fermi_level_with_spin_orbit_per_eV_per_atom": 0.84, "dimensions_of_bonding": 3, "is_polar": false, "nearest_neighbours_Å": {"Ru–Ir": 2.71}, "neighbours": {"Ru": "12 Ir at 2.71 Å [cuboctahedron]", "Ir": "4 Ru at 2.71 Å and 8 Ir at 2.71 Å [cuboctahedron]"}, "shortest_distances_of_other_pairs_Å": {"Ru–Ru": 3.83}, "lowest_mixture_of_other_formulas": [{"formula": "RuIr5", "space_group": "Cmmm", "share_of_atoms": 0.75, "formation_energy_eV_per_atom": -0.038, "structure_is_from": "Alexandria"}, {"formula": "RuIr", "space_group": "Pmma", "share_of_atoms": 0.25, "formation_energy_eV_per_atom": -0.052, "structure_is_from": "our own calculations"}], "energy_above_that_mixture_meV_per_atom": 3}, "notes_on_the_results": {"notes": ["Another structure of this formula, one from the Materials Project in space group I4/mmm, lies 1 meV per atom above the crystal, which counts as a tie, and has nearly the same volume.", "The relaxed crystal is itself among the listed phases, one built by analogy with a form of OsIr₃.", "No lower state came from starting with parallel or opposed spins."]}, "run_times": {"relaxation_and_ground_state": ["The learned potential PET-MAD, first guess at the structure, which DFT may not use (4 atoms): 13 s on 4 vCPUs (AMD EPYC).", "r²SCAN single point, 15 runs: from 4 s (4 atoms, 9×9×9 k-mesh, light settings) to 14 s (8 atoms, 432 k-points, spin-polarised, light settings) on 4 vCPUs (AMD EPYC), summing to 1.9 min.", "r²SCAN relaxation, 2 runs (4 atoms, 5 steps): 8 s (686 k-points) and 10 s (3,456 k-points) on 4 vCPUs (AMD EPYC).", "r²SCAN single point with band energies (4 atoms, 864 k-points, bands at 140 k-points): 8 s on 4 vCPUs (AMD EPYC).", "r²SCAN single point with density of states (4 atoms, 2,916 k-points): 11 s on 4 vCPUs (AMD EPYC).", "r²SCAN+SOC single point with density of states (4 atoms, 2,916 k-points): 7 s on 16 vCPUs (AMD EPYC).", "Together these used 13 vCPU-minutes."]}}